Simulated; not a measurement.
{"series": "Ions by the loss of Cl from Si(nPr)Clₙ, in the gas", "what_changes": "the number of Cl ligands, n", "about": "These values are gathered from the members' own records, and the series may have further members that aren't given here. A pair of members is compared in the methods that have both. The methods disagree on it if two put it in opposite orders, each by more than any stated margin, and it's otherwise too close to tell if one is within that margin. Signs are counted likewise. A percentage is null where the mean size is within the margin. Agreement between methods doesn't show that they're right.", "quantities": [{"quantity": "the threshold at 0 K of dissociative attachment, with the electron on what is lost, in eV", "methods_and_checks": ["A threshold is the least energy that an electron has to bring for the parts at rest, with no barrier or resonance calculated, and a negative one means that the step gives out energy. Single points in PySCF, in a triple-zeta basis with diffuse functions (quadruple zeta for CCSD(T)), on ωB97X-D3(BJ) structures, with a shared spin–orbit shift and, unless the value is vertical, zero-point energy. A member may never have been made. Each ion has the lowest form that any start reached. Other isomers weren't searched for, and may lie lower. Thresholds of attachment aren't checked against measurements."], "members": [{"member": "e⁻ + Si(nPr)Cl → Si(nPr) + Cl⁻", "ωB97M-V": 1.05, "PBE0-D3(BJ)": 0.96, "r²SCAN-D4": 0.92, "B2GP-PLYP-D3(BJ)": 0.96, "CCSD(T)": 0.97}, {"member": "e⁻ + Si(nPr)Cl2 → Si(nPr)Cl + Cl⁻", "ωB97M-V": -0.3, "PBE0-D3(BJ)": 0.05, "r²SCAN-D4": 0.15, "B2GP-PLYP-D3(BJ)": -0.1, "CCSD(T)": -0.18}, {"member": "e⁻ + Si(nPr)Cl3 → Si(nPr)Cl2 + Cl⁻", "ωB97M-V": 1.3, "PBE0-D3(BJ)": 1.17, "r²SCAN-D4": 1.11, "B2GP-PLYP-D3(BJ)": 1.22, "CCSD(T)": 1.28}], "agreement": {"margin": 0.05, "all methods": {"on_each_member's_sign": {"agree": 2, "disagree": 1}, "on_each_pair's_order": {"agree": 3, "disagree": 0}}, "PBE0-D3(BJ) against ωB97M-V": {"on_each_member's_sign": {"agree": 2, "disagree": 0, "too_close_to_tell": 1}, "on_each_pair's_order": {"agree": 3, "disagree": 0}, "mean_difference": 0.0433, "mean_absolute_difference_as_percent_of_the_mean_size": 21.5, "mean_absolute_difference_in_changes_between_members_as_percent_of_their_mean_size": 30.0}, "r²SCAN-D4 against ωB97M-V": {"on_each_member's_sign": {"agree": 2, "disagree": 1}, "on_each_pair's_order": {"agree": 3, "disagree": 0}, "mean_difference": 0.0433, "mean_absolute_difference_as_percent_of_the_mean_size": 29.1, "mean_absolute_difference_in_changes_between_members_as_percent_of_their_mean_size": 40.0}, "B2GP-PLYP-D3(BJ) against ωB97M-V": {"on_each_member's_sign": {"agree": 3, "disagree": 0}, "on_each_pair's_order": {"agree": 3, "disagree": 0}, "mean_difference": 0.01, "mean_absolute_difference_as_percent_of_the_mean_size": 14.0, "mean_absolute_difference_in_changes_between_members_as_percent_of_their_mean_size": 18.1}, "CCSD(T) against ωB97M-V": {"on_each_member's_sign": {"agree": 3, "disagree": 0}, "on_each_pair's_order": {"agree": 3, "disagree": 0}, "mean_difference": 0.00667, "mean_absolute_difference_as_percent_of_the_mean_size": 8.3, "mean_absolute_difference_in_changes_between_members_as_percent_of_their_mean_size": 12.5}}}, {"quantity": "the threshold at 0 K of dissociative ionisation, in eV", "methods_and_checks": ["A threshold is the least energy that an electron has to bring for the parts at rest, with no barrier or resonance calculated, and a negative one means that the step gives out energy. Single points in PySCF, in a triple-zeta basis with diffuse functions (quadruple zeta for CCSD(T)), on ωB97X-D3(BJ) structures, with a shared spin–orbit shift and, unless the value is vertical, zero-point energy. A member may never have been made. Each ion has the lowest form that any start reached. Other isomers weren't searched for, and may lie lower. The check that follows covers only the members that are marked as within it. On 16 measured thresholds of dissociative ionisation (of halomethanes, three hydrides and three carbonyls), ωB97M-V is off by a mean of 0.25 eV (2.1%), which passes the limit of 3% that was set beforehand, as do its trends."], "members": [{"member": "e⁻ + Si(nPr)Cl → Si(nPr)⁺ + Cl + 2 e⁻", "ωB97M-V": 11.07, "PBE0-D3(BJ)": 11.13, "r²SCAN-D4": 11.2, "B2GP-PLYP-D3(BJ)": 11.13, "CCSD(T)": 11.2}, {"member": "e⁻ + Si(nPr)Cl2 → Si(nPr)Cl⁺ + Cl + 2 e⁻", "ωB97M-V": 11.47, "PBE0-D3(BJ)": 11.52, "r²SCAN-D4": 11.58, "B2GP-PLYP-D3(BJ)": 11.51, "CCSD(T)": 11.61}, {"member": "e⁻ + Si(nPr)Cl3 → Si(nPr)Cl2⁺ + Cl + 2 e⁻", "ωB97M-V": 11.76, "PBE0-D3(BJ)": 11.73, "r²SCAN-D4": 11.77, "B2GP-PLYP-D3(BJ)": 11.73, "CCSD(T)": 11.83}], "agreement": {"margin": 0.05, "all methods": {"on_each_member's_sign": {"agree": 3, "disagree": 0}, "on_each_pair's_order": {"agree": 3, "disagree": 0}}, "PBE0-D3(BJ) against ωB97M-V": {"on_each_member's_sign": {"agree": 3, "disagree": 0}, "on_each_pair's_order": {"agree": 3, "disagree": 0}, "mean_difference": 0.0267, "mean_absolute_difference_as_percent_of_the_mean_size": 0.4, "mean_absolute_difference_in_changes_between_members_as_percent_of_their_mean_size": 13.0}, "r²SCAN-D4 against ωB97M-V": {"on_each_member's_sign": {"agree": 3, "disagree": 0}, "on_each_pair's_order": {"agree": 3, "disagree": 0}, "mean_difference": 0.0833, "mean_absolute_difference_as_percent_of_the_mean_size": 0.7, "mean_absolute_difference_in_changes_between_members_as_percent_of_their_mean_size": 17.4}, "B2GP-PLYP-D3(BJ) against ωB97M-V": {"on_each_member's_sign": {"agree": 3, "disagree": 0}, "on_each_pair's_order": {"agree": 3, "disagree": 0}, "mean_difference": 0.0233, "mean_absolute_difference_as_percent_of_the_mean_size": 0.4, "mean_absolute_difference_in_changes_between_members_as_percent_of_their_mean_size": 13.0}, "CCSD(T) against ωB97M-V": {"on_each_member's_sign": {"agree": 3, "disagree": 0}, "on_each_pair's_order": {"agree": 3, "disagree": 0}, "mean_difference": 0.113, "mean_absolute_difference_as_percent_of_the_mean_size": 1.0, "mean_absolute_difference_in_changes_between_members_as_percent_of_their_mean_size": 10.1}}}, {"quantity": "the threshold at 0 K of dissociative attachment, with the electron on what remains, in eV", "methods_and_checks": ["A threshold is the least energy that an electron has to bring for the parts at rest, with no barrier or resonance calculated, and a negative one means that the step gives out energy. Single points in PySCF, in a triple-zeta basis with diffuse functions (quadruple zeta for CCSD(T)), on ωB97X-D3(BJ) structures, with a shared spin–orbit shift and, unless the value is vertical, zero-point energy. A member may never have been made. Each ion has the lowest form that any start reached. Other isomers weren't searched for, and may lie lower. Thresholds of attachment aren't checked against measurements."], "members": [{"member": "e⁻ + Si(nPr)Cl → Si(nPr)⁻ + Cl", "ωB97M-V": 3.87, "PBE0-D3(BJ)": 3.52, "r²SCAN-D4": 3.43, "B2GP-PLYP-D3(BJ)": 3.66, "CCSD(T)": 3.59}, {"member": "e⁻ + Si(nPr)Cl2 → Si(nPr)Cl⁻ + Cl", "ωB97M-V": 2.47, "PBE0-D3(BJ)": 2.54, "r²SCAN-D4": 2.59, "B2GP-PLYP-D3(BJ)": 2.5, "CCSD(T)": 2.41}, {"member": "e⁻ + Si(nPr)Cl3 → Si(nPr)Cl2⁻ + Cl", "ωB97M-V": 2.57, "PBE0-D3(BJ)": 2.62, "r²SCAN-D4": 2.68, "B2GP-PLYP-D3(BJ)": 2.6, "CCSD(T)": 2.56}], "agreement": {"margin": 0.05, "all methods": {"on_each_member's_sign": {"agree": 3, "disagree": 0}, "on_each_pair's_order": {"agree": 3, "disagree": 0}}, "PBE0-D3(BJ) against ωB97M-V": {"on_each_member's_sign": {"agree": 3, "disagree": 0}, "on_each_pair's_order": {"agree": 3, "disagree": 0}, "mean_difference": -0.0767, "mean_absolute_difference_as_percent_of_the_mean_size": 5.3, "mean_absolute_difference_in_changes_between_members_as_percent_of_their_mean_size": 30.0}, "r²SCAN-D4 against ωB97M-V": {"on_each_member's_sign": {"agree": 3, "disagree": 0}, "on_each_pair's_order": {"agree": 3, "disagree": 0}, "mean_difference": -0.07, "mean_absolute_difference_as_percent_of_the_mean_size": 7.5, "mean_absolute_difference_in_changes_between_members_as_percent_of_their_mean_size": 40.0}, "B2GP-PLYP-D3(BJ) against ωB97M-V": {"on_each_member's_sign": {"agree": 3, "disagree": 0}, "on_each_pair's_order": {"agree": 3, "disagree": 0}, "mean_difference": -0.05, "mean_absolute_difference_as_percent_of_the_mean_size": 3.0, "mean_absolute_difference_in_changes_between_members_as_percent_of_their_mean_size": 17.1}, "CCSD(T) against ωB97M-V": {"on_each_member's_sign": {"agree": 3, "disagree": 0}, "on_each_pair's_order": {"agree": 3, "disagree": 0}, "mean_difference": -0.117, "mean_absolute_difference_as_percent_of_the_mean_size": 3.9, "mean_absolute_difference_in_changes_between_members_as_percent_of_their_mean_size": 19.3}}}]}